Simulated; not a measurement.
{"subject": "Diffusion of one Mo adatom on Os(0001)", "series": ["Adatoms on Os(0001), in which the adatom changes", "Mo adatoms on metals' close-packed faces, in which the substrate's metal changes"], "substrate": "The cell has Os₆₄ and one adatom, in 10.92 × 10.92 Å at 60°, and is 22.0 Å high. It was cut from the hcp crystal (a = 2.731 Å in r²SCAN+rVV10, and r²SCAN+rVV10's c/a of 1.578), with close-packed rows along x, and its lowest 32 atoms are held. The clean slab was relaxed in each semilocal method, also from one random shake, which found nothing lower by over 0.02 eV. No other reconstruction was tried, whatever the real face does.", "method": {"r²SCAN+rVV10": "Plane-wave PAW in the DFT code, with a cutoff of 570 eV (the middle of a smooth one), 3 × 3 k-points centred on Γ, Gaussian smearing of 0.15 eV extrapolated to zero, and a dipole correction. Sites and saddles were run without spin, unless a test of each found a lower magnetic state. Each site and saddle is converged to 0.03 eV/Å on DFT's own forces, and each saddle's DFT curvature along its path is negative or nearly zero, unless a doubt says otherwise. Forces had an SCF tolerance of 1e-6 eV an atom, which is looser than the default. Each energy had the default, and the program's search for lower electronic states.", "PBEsol": "Converged in the same way at its own lattice constant (-0.1%), with a cutoff of 420 eV. Its points began at r²SCAN+rVV10's, and it had no search of its own for other sites or paths.", "RPBE": "Converged in the same way at its own lattice constant (+1.2%), with a cutoff of 420 eV. Its points began at r²SCAN+rVV10's, and it had no search of its own for other sites or paths.", "search": "The learned potential PET-MAD-S v1.6.0 and then PET-OMAD-S v1.0.0, corrected to this case's 12 r²SCAN+rVV10 points, proposed the structures. From 6 unlike places it found 2 sites and traced 2 paths between sites, and 1 exchange with one surface atom, of which DFT followed the lowest if it came within about 0.6 eV of the hops. Every energy here is DFT's, but which sites a saddle joins, and the stability of each point in other directions, rest on that corrected potential. An exchange that DFT didn't follow can still end far below the adatom's lowest site.", "left_out": "The energies have no zero-point or thermal part, and no spin–orbit coupling. The cell is neutral, and the surface has no defects but those named."}, "known_errors": ["Against 87 measured barriers on flat faces, mostly of metals, r²SCAN+rVV10's median error is 26% (0.08 eV), more often too high than too low, which misses our mark of 20%. Between cases that share an adatom or a substrate and differ by over 0.1 eV, it has the right order in 169 of 186 pairs, with a mean error of 47% of the mean difference. The measurements have errors too, and those of different laboratories sometimes differ severalfold. On the 67 that all three have, the median errors are 25% in r²SCAN+rVV10, 26% in PBEsol and 19% in RPBE.", "Against 26 measured adsorption energies of metal atoms, nearly all on metals, r²SCAN+rVV10's median error is 26% (0.53 eV; always guessing the measured median gives 15%), and it binds too strongly in 21. That misses our mark of 10%.", "A harder search from other starts, begun on another potential, was made for 24 random cases of this sort. It changed none of 31 barriers by over 0.03 eV, and 2 more had a value in only one of the searches. Rearranged structures are only met by chance, and it met one over 0.1 eV below the usual search's lowest in 1 of those cases. In one its lowest site was 1.6 eV (20%) higher.", "In 15 random cases on flat metals, two more layers with a finer k-mesh and more vacuum changed barriers by a mean of 0.01 eV (2% of their mean size) and at most 0.03 eV, and adsorption energies by a mean of 0.04 eV (1% or less of their mean size) and at most 0.14 eV. In 1 case the larger cell gave no barrier. In one more the two cells' lowest sites were unlike structures, 2.8 eV apart.", "In 11 random cases on flat metals, a wider cell changed barriers by a mean of 0.01 eV (3% of their mean size) and at most 0.07 eV, and adsorption energies by a mean of 0.04 eV (1% of their mean size) and at most 0.11 eV. In one more the two cells' lowest sites were unlike structures, 1.1 eV apart."], "meanings": "An adsorption energy is from the clean slab and the free atom, and is negative where the atom binds. A barrier for hopping is the highest saddle on the lowest route that was found from the adatom's lowest site to a copy of it, less that site's energy. A structure counts as rearranged, and not as a site, if an atom of the slab has left its place, or if the adatom lies over 2 Å below where it would touch the slab from above (by covalent radii).", "energies_eV": {"barrier for hopping, in the easiest direction": {"r²SCAN+rVV10": 0.617, "PBEsol": 0.618, "RPBE": 0.582}, "adsorption energy": {"r²SCAN+rVV10": -5.244, "PBEsol": -6.25, "RPBE": -4.995}}, "agreement_between_methods": ["The barrier for hopping spans 0.036 eV among these 3 methods, or 6% of their mean size.", "The adsorption energy spans 1.255 eV among these 3 methods, or 23% of their mean size.", "They agree on the sign of each energy that more than one of them gives."], "rates_per_second": {"about": "At 25, 100, 250 and 400 °C, for crossing one copy of that saddle from the site that its barrier counts from, by transition-state theory with no tunnelling or recrossing. Every method takes r²SCAN+rVV10's prefactors, which treat the adatom alone, on a held slab, as a quantum harmonic oscillator. The prefactors haven't been checked against measurements, and an error of 0.1 eV in a barrier changes a rate 49-fold at 25 °C and 5.6-fold at 400 °C.", "hopping, in the easiest direction": {"prefactor": "3.1e12, 3.1e12, 3.1e12, 3.1e12 (from vibrations of 3.7, 3.7 and 8.0 THz at the site, and 4.6 and 7.8 THz across the saddle)", "r²SCAN+rVV10": "1.2e2, 1.4e4, 3.5e6, 7.5e7", "PBEsol": "1.1e2, 1.4e4, 3.5e6, 7.3e7", "RPBE": "4.5e2, 4.3e4, 7.7e6, 1.4e8", "fastest_over_slowest": "4.1, 3.1, 2.2, 1.9"}}, "routes_in_r²SCAN+rVV10": {"barrier for hopping, in the easiest direction": "Routes of this height span the whole plane. On the corrected potential one of them has 2 moves, of 1.6 and 1.6 Å, and advances by (-1.4, 2.4) Å."}, "sites_and_saddles_in_r²SCAN+rVV10": {"lowest site": {"place": "an hcp hollow (above an atom of the second layer)", "nearest_neighbours_A": "3 Os at 2.40", "height_over_the_clean_slab's_outermost_atom_A": 1.8, "most_displaced_atom_of_the_slab": "Os, by 0.13 Å", "adatom's_Bader_charge_e": 0.56, "adatom's_Hirshfeld_moment_muB": 0.0, "change_in_the_work_function_eV": -0.89, "atoms_around_the_adatom_A": "Mo 0.00 0.00 0.00; Os 1.45 -0.84 -1.72; Os 0.00 1.68 -1.72; Os -1.45 -0.84 -1.72; Os 2.75 1.59 -1.79; Os 0.00 -3.18 -1.79; Os -2.75 1.59 -1.79; Os 0.00 0.00 -3.90"}, "saddle of the hop": {"energy_over_the_lowest_site_eV": 0.617, "place": "0.2 Å from a bridge", "nearest_neighbours_A": "2 Os at 2.33, 1 Os at 2.74", "height_over_the_clean_slab's_outermost_atom_A": 1.82, "most_displaced_atom_of_the_slab": "Os, by 0.16 Å", "adatom's_Bader_charge_e": 0.55, "adatom's_Hirshfeld_moment_muB": 0.0, "change_in_the_work_function_eV": -0.89, "adatom's_rough_share_of_the_motion_along_the_path": 0.93, "atoms_around_the_adatom_A": "Mo 0.00 0.00 0.00; Os -1.51 0.20 -1.76; Os 1.51 0.20 -1.76; Os 0.00 -2.13 -1.72; Os 0.00 2.62 -1.77; Os -2.75 -2.15 -1.82; Os 2.75 -2.15 -1.82; Os 0.00 1.01 -3.92"}, "other site 1": {"energy_over_the_lowest_site_eV": 0.477, "place": "an fcc hollow (above no atom of the second layer)", "nearest_neighbours_A": "3 Os at 2.40", "height_over_the_clean_slab's_outermost_atom_A": 1.83, "most_displaced_atom_of_the_slab": "Os, by 0.13 Å", "adatom's_Bader_charge_e": 0.57, "adatom's_Hirshfeld_moment_muB": 0.0, "change_in_the_work_function_eV": -0.86, "atoms_around_the_adatom_A": "Mo 0.00 0.00 0.00; Os -1.44 0.83 -1.74; Os 1.44 0.83 -1.74; Os 0.00 -1.66 -1.74; Os -2.76 -1.59 -1.82; Os 0.00 3.18 -1.82; Os 2.76 -1.59 -1.82"}}, "clean_surface": {"work_function_eV": {"r²SCAN+rVV10": 5.48, "PBEsol": 5.47, "RPBE": 5.2}, "top_layer's_d_band_centre_from_the_Fermi_level_eV": {"r²SCAN+rVV10": {"Os": -1.7}}}, "free_atom": {"moment_muB": {"r²SCAN+rVV10": 6.0, "PBEsol": 6.0, "RPBE": 6.0}}, "run_times": ["r²SCAN+rVV10 relaxation of a bulk metal in the DFT code (2 atoms): 18 s on 8 vCPUs (AMD EPYC).", "r²SCAN+rVV10 relaxation of a clean slab (64 atoms): 483 s on 16 vCPUs (AMD EPYC).", "search for sites and paths on the learned potential PET-MAD-S v1.6.0 (65 atoms): 250 s on 8 vCPUs (AMD EPYC).", "r²SCAN+rVV10 single points that steer the search in the DFT code, 2 runs (65 atoms): 767 to 778 s each on 16 vCPUs (Intel Xeon).", "search for sites and paths on the learned potential PET-OMAD-S v1.0.0, corrected to the DFT points so far, 3 runs (65 atoms): 101 to 146 s each on 8 vCPUs (AMD EPYC).", "r²SCAN+rVV10 points that settle a minimum, and its search for lower states, in the DFT code, 2 runs (65 atoms): 970 to 1,023 s each on 16 vCPUs (Intel Xeon).", "r²SCAN+rVV10 points that settle a saddle, and its search for lower states, in the DFT code (65 atoms): 994 s on 16 vCPUs (Intel Xeon).", "r²SCAN+rVV10 single point of a clean slab, with the search for lower states, in the DFT code (64 atoms): 1,715 s on 16 vCPUs (Intel Xeon).", "r²SCAN+rVV10 states of a free atom in the DFT code (1 atoms): 34 s on 8 vCPUs (AMD EPYC).", "r²SCAN+rVV10 single points for the adatom's vibrations in the DFT code, 2 runs (65 atoms): 229 to 365 s each on 16 vCPUs (AMD EPYC, Intel Xeon).", "PBEsol relaxation of a bulk metal in the DFT code (2 atoms): 9 s on 8 vCPUs (AMD EPYC).", "PBEsol relaxation of a clean slab, 2 runs (64 atoms): 23 to 319 s each on 16 vCPUs (AMD EPYC).", "PBEsol single point of a clean slab, with the search for lower states, in the DFT code (64 atoms): 318 s on 16 vCPUs (AMD EPYC).", "PBEsol states of a free atom in the DFT code (1 atoms): 10 s on 8 vCPUs (AMD EPYC).", "PBEsol points that settle a minimum, and its search for lower states, in the DFT code (65 atoms): 335 s on 16 vCPUs (AMD EPYC).", "PBEsol points that settle a saddle, and its search for lower states, in the DFT code (65 atoms): 230 s on 16 vCPUs (AMD EPYC).", "RPBE relaxation of a bulk metal in the DFT code (2 atoms): 9 s on 8 vCPUs (AMD EPYC).", "RPBE relaxation of a clean slab, 2 runs (64 atoms): 32 to 323 s each on 16 vCPUs (AMD EPYC).", "RPBE single point of a clean slab, with the search for lower states, in the DFT code (64 atoms): 361 s on 16 vCPUs (AMD EPYC).", "RPBE states of a free atom in the DFT code (1 atoms): 9 s on 8 vCPUs (AMD EPYC).", "RPBE points that settle a minimum, and its search for lower states, in the DFT code (65 atoms): 233 s on 16 vCPUs (AMD EPYC).", "RPBE points that settle a saddle, and its search for lower states, in the DFT code (65 atoms): 297 s on 16 vCPUs (Intel Xeon)."]}